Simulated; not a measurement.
{"formula": "YbNi2H6", "space_group": "P6/mmm", "property": "Bader charges", "method": {"name": "r²SCAN, with Bader's analysis of the density", "program": "our DFT code", "known_error": "In our tests on over 100 crystals, our DFT code's and VASP's mean charges of an element differed by 0.01 e in the median, and by about 0.3 e at most, in perchlorates, where our DFT code's match a calculation with all the electrons."}, "notes": ["A Bader charge is not an oxidation state: in a salt it's usually smaller, and in an alloy it also counts how the atoms share the space.", "Our own script averages the atoms' charges, and gives any maximum of the density on a bond between two like atoms of a non-metal or metalloid to those atoms.", "Electrons between the atoms, as in an electride, count as an atom's unless the density has a maximum there.", "The values leave out spin–orbit coupling.", "The remaining notes are on the crystal's structure and ground state.", "r²SCAN binds trivalent Yb too weakly, by about 0.6 eV for each Yb atom beyond its usual error, and divalent YbCl₂ by 0.4, in our tests against measurement. It also puts Yb's filled 4f levels too high, which narrows the gap of a compound of divalent Yb or closes it."], "caution": "The crystal's structure or ground state is in some doubt; see the notes after the results.", "values": {"mean_charges_e": {"Yb": 1.69, "Ni": 0.25, "H": -0.36}, "mean_basin_volumes_Å3": {"Yb": 14.9, "Ni": 11.6, "H": 5.0}}, "structure": {"cell": {"a": 4.359, "c": 4.114}, "sites": [["Yb", "1a", 0, 0, 0], ["Ni", "2d", "1/3", "2/3", 0.5], ["H", "6i", 0.5, 0, 0.2545]], "relaxed_in": "r²SCAN", "starting_structure": "a guess, made by putting other elements into another crystal's structure, and relaxing or resizing it with learned potentials"}, "ground_state": {"method": "r²SCAN", "program": "our DFT code", "energy_above_hull_meV_per_atom": 0, "magnetic_order": "antiferromagnetic"}, "notes_on_the_results": {"notes": ["The remaining notes are on the crystal's structure and ground state.", "DFT often gives a metal weak moments that the real one lacks, so this one's may not be real.", "Spin–orbit coupling takes the ground state's density of states at the Fermi level from 0.47 to 0.58 per eV per atom."]}, "run_times": {"this_property": ["Our DFT code, r²SCAN single point with Bader charges (18 atoms, 864 k-points, spin-polarised): 48 s on 16 vCPUs (AMD EPYC)."]}}